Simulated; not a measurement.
{"formula": "LiNiUS3", "space_group": "P2_1/m", "property": "band gap", "method": {"name": "HSE06, without phonons or spin–orbit coupling", "program": "dft", "known_error": "We have no test on such magnets, and in our tests on four magnetic dioxides of actinides HSE06 missed the measured gap by 0.3 eV on average."}, "notes": ["HSE06 can open a false gap in a magnetic chalcogenide, pnictide or intermetallic compound of V, Cr, Fe, Co or Ni that is really a metal, or make a real gap far too wide: in one of our tests three times the measured one.", "HSE06 with spin–orbit coupling isn't set up here for magnets.", "Spin–orbit coupling, which is left out, splits a partly filled f shell, and may change this gap markedly.", "Coordinates of k are in the reciprocal axes of the conventional cell.", "The remaining notes are on the crystal's structure and ground state.", "A partly filled 5f shell has several states in r²SCAN, and a calculation can end in one that is up to 0.1 eV per atom above the lowest, with another gap and another ranking of the magnetic orders.", "The ground state's moments on uranium are the spins alone, without the orbital moments that spin–orbit coupling brings. The real moments on uranium, and their order, may be quite different, or they may vanish.", "r²SCAN puts the filled 5f levels of uranium too high and the empty ones too low, which can close a gap, and then makes its magnetic order unreliable.", "Without a U, r²SCAN can turn an insulating sulfide or selenide with moments into a metal, as r²SCAN did GaV₄S₈ in our tests, though most such metals had no gap in HSE06 either.", "r²SCAN can give a metal moments that are too large, or that the real one lacks, and can choose the wrong order."], "caution": "Some of these results are doubtful; see the notes after them.", "values": {"band_gap_eV": 1.13, "gap_type": "direct", "valence_top_at": "zone-boundary point k = (0, 0, 0.5)", "conduction_bottom_at": "zone-boundary point k = (0, 0, 0.5)", "least_direct_gap_eV": 1.13, "band_gap_with_spin_orbit_eV": null}, "structure": {"cell": {"a": 7.554, "b": 3.704, "c": 8.179, "beta": 102.17}, "sites": [["Li", "2e", 0.1477, 0.25, 0.146], ["Ni", "2e", 0.591, 0.25, 0.5867], ["U", "2e", 0.6801, 0.25, 0.2338], ["S", "2e", 0.0858, 0.25, 0.8333], ["S", "2e", 0.2857, 0.25, 0.4947], ["S", "2e", 0.5931, 0.25, 0.8642]], "relaxed_in": "r²SCAN", "starting_structure": "a calculated one from the Alexandria database"}, "ground_state": {"method": "r²SCAN", "program": "dft", "energy_above_hull_meV_per_atom": 36, "band_gap_eV": 0.0, "band_gap_with_spin_orbit_eV": 0.0, "magnetic_order": "ferrimagnetic", "kind_of_order_is_decided_in_this_method": false}, "notes_on_the_results": {"notes": ["Both edges belong to the majority spin.", "HSE06's state is the lower of two that were found with the d or f orbitals filled differently, by 20 meV per atom.", "The structure was relaxed as a metal's, since r²SCAN leaves it no gap.", "The remaining notes are on the crystal's structure and ground state.", "The magnetic order is undecided, since the lowest states are too close to rank with confidence.", "Spin–orbit coupling takes the ground state's density of states at the Fermi level from 0.27 to 0.33 per eV per atom."]}, "run_times": {"this_property": ["HSE06 single point with band energies, 2 runs (12 atoms, 72 k-points, bands at 9 k-points, spin-polarised): 37 to 43 min each on 16 vCPUs (Intel Xeon).", "PBEsol+U single point, 2 runs (12 atoms, 12 k-points, spin-polarised): 30 s to 2.7 min each on 4 vCPUs (Intel Xeon).", "PBEsol+U search for the lowest filling of the orbitals (12 atoms, 12 k-points, spin-polarised, light settings): 4.7 min on 4 vCPUs (Intel Xeon).", "Together these used 22 vCPU-hours."]}}